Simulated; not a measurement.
{"formula": "Sc2RhIr", "space_group": "Fm-3m", "property": "relaxed structure and formation energy", "method": {"name": "r²SCAN", "program": "our DFT code", "known_error": "On alloys and other crystals with few anions or none in our tests, it missed measured formation enthalpies by 0.05 eV per atom and volumes by 1.5% on average. Its competing phases and elements may have used one too. Put on one zero, their energies agreed within 0.13 meV per atom in nine of ten, but about one magnetic run in fifty ended in another state."}, "notes": ["A learned potential took the relaxation's first steps, and DFT finished it. No distortion of lower symmetry was looked for, except any that an order of spins or orbitals brings, so the crystal may be unstable against one.", "The values with spin–orbit coupling rest on a further run, with no atom moved. All the others leave it out. In our tests on six compounds, our DFT code and VASP differed by 0.01 eV per atom on average in the coupling's effect on the formation energy.", "The hull is built from a list of measured and predicted phases of these elements, in the same method. Most of those were relaxed by a learned potential and then loosely by DFT, which in a few left the potential's cell as it was.", "In our tests the cohesive energies of 22 transition metals missed by 0.4 eV per atom on average, and a compound carries its elements' errors in proportion.", "The states at the Fermi level are averaged over about 0.1 eV.", "The formation energy is relative to hcp Sc (ferromagnetic in r²SCAN, unlike the real metal; the moments lower that metal by about 40 meV per Sc atom), fcc Rh and fcc Ir.", "Our list of phases has no other structure of this formula, so none was compared.", "The relaxed crystal is itself among the listed phases, one from the Materials Project."], "values": {"formation_energy_eV_per_atom": -1.113, "energy_above_hull_meV_per_atom": 0, "cohesive_energy_eV_per_atom": 6.27, "band_gap_eV": 0.0, "states_at_fermi_level_per_eV_per_atom": 0.27, "unenhanced_sommerfeld_coefficient_mJ_per_K2_per_mol_of_atoms": 0.63, "density_g_per_cm3": 9.66, "volume_Å3_per_atom": 16.55, "magnetic_order": "none", "formation_energy_with_spin_orbit_eV_per_atom": -1.101, "band_gap_with_spin_orbit_eV": 0.0, "states_at_fermi_level_with_spin_orbit_per_eV_per_atom": 0.25, "dimensions_of_bonding": 3, "is_polar": false, "nearest_neighbours_Å": {"Sc–Ir": 2.78, "Sc–Rh": 2.78}, "neighbours": {"Sc": "4 Ir at 2.78 Å, 4 Rh at 2.78 Å and 6 Sc at 3.21 Å", "Rh": "8 Sc at 2.78 Å and 6 Ir at 3.21 Å", "Ir": "8 Sc at 2.78 Å and 6 Rh at 3.21 Å"}, "lowest_mixture_of_other_formulas": [{"formula": "Sc3Rh2Ir", "space_group": "P-3m1", "share_of_atoms": 0.5, "formation_energy_eV_per_atom": -1.099, "structure_is_from": "Alexandria"}, {"formula": "Sc3RhIr2", "space_group": "P-3m1", "share_of_atoms": 0.5, "formation_energy_eV_per_atom": -1.114, "structure_is_from": "Alexandria"}], "energy_above_that_mixture_meV_per_atom": -6}, "structure": {"cell": {"a": 6.422}, "sites": [["Sc", "8c", 0.25, 0.25, 0.25], ["Rh", "4a", 0, 0, 0], ["Ir", "4b", 0.5, 0.5, 0.5]], "relaxed_in": "r²SCAN", "before_relaxation": {"source": "a calculated one from the Open Quantum Materials Database", "space_group": "Fm-3m", "cell": {"a": 6.444}, "sites": [["Sc", "8c", 0.25, 0.25, 0.25], ["Rh", "4a", 0, 0, 0], ["Ir", "4b", 0.5, 0.5, 0.5]]}}, "notes_on_the_results": {"notes": ["No lower state came from starting with parallel spins.", "Its electrons could fill whole bands, but these overlap the next by at least 0.76 eV."]}, "run_times": {"relaxation_and_ground_state": ["The learned potential PET-MAD, first guess at the structure, which DFT may not use (4 atoms): 10 s on 4 vCPUs (Intel Xeon).", "Our DFT code, r²SCAN single point, 4 runs (4 atoms): from 4 s (8×8×8 k-mesh, light settings) to 6 s (8×8×8 k-mesh, spin-polarised, light settings) on 4 vCPUs (AMD EPYC), summing to 22 s.", "Our DFT code, r²SCAN relaxation, 2 runs (4 atoms): 6 s (8×8×8 k-mesh, 2 steps) and 13 s (15×15×15 k-mesh, 4 steps) on 4 vCPUs (AMD EPYC).", "Our DFT code, r²SCAN single point with band energies, 4 runs (4 atoms, 9×9×9 k-mesh): from 5 s (bands at 14 k-points) to 9 s (bands at 348 k-points) on 4 vCPUs (AMD EPYC), summing to 27 s.", "Our DFT code, r²SCAN single point with density of states (4 atoms, 13×13×13 k-mesh): 7 s on 4 vCPUs (AMD EPYC).", "Our DFT code, r²SCAN+SOC single point with density of states (4 atoms, 13×13×13 k-mesh): 8 s on 16 vCPUs (AMD EPYC).", "Together these used 7.8 vCPU-minutes."]}}